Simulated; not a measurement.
{"formula": "Ti3SeCl7", "space_group": "P3", "property": "phonon spectrum", "method": {"name": "harmonic phonons by finite displacements in r²SCAN+U+rVV10", "program": "The DFT code for the forces and phonopy 4.13 for the dynamical matrices, with our own scripts for the force constants, their interpolation and the sums", "known_error": "In our tests of r²SCAN on magnetic insulators, mostly with a U, the highest optical frequency at Γ, without any longitudinal shift, was typically 1% from the measured one and at worst 35% (17 crystals), and the entropy, which lacks the spins' part, up to 22% too low (4). Those tests had phonopy's usual interpolation, and not this one, which hasn't been tested against measurement. It's least sure for the softest sound waves, which it can make too stiff or too soft, and so for the displacements, above all in layers, chains or molecules."}, "notes": ["The force constants are from frozen waves at 8 distinct wavevectors, on a superlattice that is at least 11 Å across.", "Its magnetic state has less symmetry than its space group, as has any distortion that comes with it, which can split modes, and where it makes two kinds of one named point, the softer is listed.", "The LO–TO splitting is from Born charges and ε∞ found by perturbation theory with PBEsol+U, on the crystal as relaxed in PBEsol+U, with a U of 4 eV on Ti, so the longitudinal modes and the highest frequency are less sure than the rest.", "The optical frequencies at Γ are without the shift of the longitudinal modes.", "The sums over the modes are given whether or not the crystal survives to each temperature, and leave out anharmonicity, thermal expansion and the spins' part.", "An instability between the calculated wavevectors could be missed, as could a weak one to a uniform strain.", "The Debye temperature is that of a Debye spectrum with the same mean frequency, and can lie far from the usual one, which rests on the sound waves.", "The remaining notes are on the crystal's structure and ground state.", "In our tests on five chlorides and bromides, the gap in r²SCAN with a U was up to 1.5 eV too narrow.", "r²SCAN+U+rVV10 can choose the wrong magnetic order, or give one to a crystal that really has none.", "A U can give moments to a compound with one d electron that really has none, as it does the metal SrVO₃, and VO₂, whose ions really pair.", "With a U, an order of the d orbitals can distort a crystal far more than it really does."], "caution": "Some of these results are doubtful; see the notes after them.", "structure": {"cell": {"a": 7.107, "c": 5.954}, "sites": [["Ti", "3d", 0.1595, 0.3195, 0], ["Se", "1a", 0, 0, 0.2667], ["Cl", "1b", "1/3", "2/3", 0.7569], ["Cl", "3d", 0.0112, 0.5022, 0.2188], ["Cl", "3d", 0.3246, 0.1701, 0.7636]], "relaxed_in": "r²SCAN+U+rVV10 (U = 1.4 eV on Ti)", "starting_structure": "a calculated one, made by putting other elements into a structure from the Materials Project or the Crystallography Open Database and relaxing it with the learned potential PET-OMat"}, "values": {"has_imaginary_modes": false, "highest_frequency_cm-1": 385, "optical_frequencies_at_gamma_cm-1": [101, 101, 102, 111, 111, 118, 118, 134, 147, 147, 170, 180, 180, 182, 198, 205, 227, 227, 236, 236, 250, 253, 253, 264, 264, 270, 317, 351, 351, 363], "highest_longitudinal_frequency_at_gamma_cm-1": 383, "frequencies_at_zone_boundary_cm-1": {"A": [24, 25, 54, 101, 101, 101, 105, 105, 116, 116, 123, 149, 149, 174, 180, 180, 181, 200, 208, 226, 226, 236, 236, 249, 254, 254, 265, 265, 268, 311, 348, 348, 385], "M": [49, 50, 64, 87, 92, 95, 100, 120, 125, 135, 140, 146, 153, 166, 168, 182, 193, 199, 208, 217, 228, 236, 248, 253, 260, 263, 283, 292, 302, 313, 331, 335, 366], "L": [57, 60, 68, 84, 90, 92, 106, 121, 126, 132, 134, 144, 148, 166, 167, 183, 193, 201, 208, 217, 228, 236, 248, 253, 259, 260, 284, 291, 298, 308, 328, 331, 361]}, "dispersion_cm-1": {"(ζ, 0, 0)": {"ζ = 0": [0, 0, 0, 101, 101, 102, 111, 112, 118, 122, 134, 147, 149, 170, 180, 182, 182, 198, 205, 227, 228, 236, 241, 250, 253, 260, 264, 270, 317, 321, 351, 363, 371], "ζ = 1/4*": [24, 36, 59, 90, 91, 102, 107, 117, 121, 126, 137, 147, 153, 166, 177, 181, 185, 203, 205, 222, 228, 235, 249, 252, 256, 262, 271, 272, 313, 319, 343, 350, 368], "ζ = 1/2": [49, 50, 64, 87, 92, 95, 100, 120, 125, 135, 140, 146, 153, 166, 168, 182, 193, 199, 208, 217, 228, 236, 248, 253, 260, 263, 283, 292, 302, 313, 331, 335, 366]}, "(ζ, ζ, 0)": {"ζ = 0": [0, 0, 0, 101, 101, 102, 111, 112, 118, 122, 134, 147, 149, 170, 180, 182, 182, 198, 205, 227, 228, 236, 241, 250, 253, 260, 264, 270, 317, 321, 351, 363, 371], "ζ = 1/3*": [56, 63, 74, 77, 78, 97, 102, 127, 127, 131, 139, 141, 161, 163, 165, 184, 193, 197, 210, 221, 223, 234, 245, 258, 262, 275, 281, 283, 301, 317, 333, 333, 359], "ζ = 1/2": [49, 50, 64, 87, 92, 95, 100, 120, 125, 135, 140, 146, 153, 166, 168, 182, 193, 199, 208, 217, 228, 236, 248, 253, 260, 263, 283, 292, 302, 313, 331, 335, 366]}, "(0, 0, ζ)": {"ζ = 0": [0, 0, 0, 101, 101, 102, 111, 111, 118, 118, 134, 147, 147, 170, 180, 180, 182, 198, 205, 227, 227, 236, 236, 250, 253, 253, 264, 264, 270, 317, 351, 351, 383], "ζ = 1/4*": [19, 19, 38, 101, 101, 101, 108, 109, 117, 118, 128, 147, 148, 172, 179, 180, 182, 199, 206, 226, 227, 236, 236, 250, 253, 254, 265, 265, 269, 314, 349, 349, 384], "ζ = 1/2": [24, 25, 54, 101, 101, 101, 105, 105, 116, 116, 123, 149, 149, 174, 180, 180, 181, 200, 208, 226, 226, 236, 236, 249, 254, 254, 265, 265, 268, 311, 348, 348, 385]}}, "density_of_states": {"bin_width_cm-1": 20, "percent_of_modes": [0, 1, 4, 4, 8, 6, 10, 6, 6, 7, 7, 7, 9, 7, 4, 4, 3, 4, 2, 0]}, "mean_frequency_cm-1": 193, "mean_frequency_by_element_cm-1": {"Ti": 216, "Se": 155, "Cl": 189}, "debye_temperature_of_the_mean_frequency_K": 370, "widest_gap_cm-1": 7, "branch_groups": [{"branches": 19, "range_cm-1": [0, 210], "kinetic_energy_percent": {"Cl": 68, "Ti": 20, "Se": 12}}, {"branches": 14, "range_cm-1": [217, 385], "kinetic_energy_percent": {"Cl": 58, "Ti": 37}}], "zero_point_energy_meV_per_atom": 35.9, "vibrational_free_energy_meV_per_atom": {"50 K": 35, "100 K": 32, "200 K": 15, "298 K": -12, "600 K": -138, "1000 K": -364}, "vibrational_entropy_J_per_K_mol_atoms": {"50 K": 3.1, "100 K": 9.9, "200 K": 22.2, "298 K": 31.0, "600 K": 47.7, "1000 K": 60.3}, "isochoric_heat_capacity_J_per_K_mol_atoms": {"50 K": 6.0, "100 K": 14.0, "200 K": 20.9, "298 K": 22.9, "600 K": 24.4, "1000 K": 24.8}, "isochoric_specific_heat_at_298_K_J_per_g_K": 0.536, "mean_on_site_force_constant_N_per_m": {"Ti": 161, "Se": 139, "Cl": 87}, "rms_displacement_along_one_axis_at_298_K_Å": {"Ti": 0.113, "Se": 0.109, "Cl": 0.126}, "rms_displacement_along_one_axis_at_0_K_Å": {"Ti": 0.049, "Se": 0.044, "Cl": 0.058}, "rms_displacement_by_axis_at_298_K_Å": {"Ti": {"c": 0.128, "perpendicular to c": 0.105}, "Se": {"c": 0.112, "perpendicular to c": 0.107}, "Cl": {"c": 0.134, "perpendicular to c": 0.121}}}, "ground_state": {"method": "r²SCAN+U+rVV10", "program": "dft", "energy_above_hull_meV_per_atom": 10, "magnetic_order": "ferromagnetic", "kind_of_order_is_decided_in_this_method": false}, "notes_on_the_results": {"notes": ["For the interpolation, each force constant, apart from the dipoles' part, which is summed by Ewald's method, is shared among its pair's periodic images, with weights that fall as the seventh power of their distance, and the shares are then adjusted to meet Born and Huang's conditions of rotational invariance and zero stress. That leaves the modes at the superlattice's own wavevectors as they were calculated.", "The zone's boundary is listed only where a wave doubles the cell. The softest mode there has 50% of its kinetic energy on Cl, 32% on Ti and 17% on Se, and moves the atoms mostly perpendicular to c.", "The displacements are rough, since they rest on long waves that slide layers, chains or molecules past one another.", "The forces are those of its calculated ferromagnetic order at 0 K.", "Its d or f orbitals are ordered, and how its modes split depends on which of their states the search found.", "The dispersion's lines are in the reciprocal axes of the conventional cell, and run from Γ up to the wave that doubles the primitive cell. A point with * is interpolated, which is least sure for the lowest branches, and can make a real mode imaginary, or an imaginary one real. At ζ = 0 the longitudinal modes have their shift for that direction. The moments make some equivalent directions unlike. Each line is only one of those, and its indices don't say which.", "The remaining notes are on the crystal's structure and ground state.", "The crystal's relaxation began in space group P3m1 with 11 atoms in the primitive cell, and didn't keep that symmetry."]}, "run_times": {"this_property": ["r²SCAN+U+rVV10 single point, 298 runs (spin-polarised): from 35 s (22 atoms, 72 k-points) to 8.8 min (44 atoms, 36 k-points) on 16 vCPUs, summing to 15 h.", "PBEsol+U single point, 4 runs (22 atoms, spin-polarised): from 40 s (12 k-points, light settings) to 73 s (16 k-points) on 4 vCPUs (Intel Xeon), summing to 3.8 min.", "PBEsol+U single point (11 atoms, 150 k-points, spin-polarised): 13 s on 16 vCPUs (AMD EPYC).", "PBEsol+U search for the lowest filling of the orbitals, 2 runs (22 atoms, spin-polarised, light settings): 55 s (4 k-points) and 5.7 min (6 k-points) on 4 vCPUs (Intel Xeon).", "PBEsol+U relaxation, 3 runs (22 atoms, spin-polarised): from 13 s (16 k-points, 2 steps) to 1.9 min (16 k-points, 11 steps) on 16 vCPUs, summing to 2.9 min.", "PBEsol+U single point with band energies, 2 runs (11 atoms, 150 k-points, spin-polarised): 16 s (bands at 103 k-points) and 17 s (bands at 147 k-points) on 16 vCPUs (AMD EPYC).", "PBEsol+U DFPT permittivity and Born charges with their ground state (11 atoms, 64 k-points, 64-point k-mesh for the field's response in a reduced basis, 160-point k-mesh for the sum of the electric susceptibility, spin-polarised): 2.4 min on 16 vCPUs (AMD EPYC).", "phonopy, phonon spectrum and thermal properties from given force constants (11 atoms): 5 s on 4 vCPUs (AMD EPYC).", "phonopy, phonon spectrum and thermal properties from given force constants (11 atoms): 34 s on 1 vCPU (Intel Xeon).", "phonopy, phonon density of states from given force constants (11 atoms): 12 s on 1 vCPU (Intel Xeon).", "phonopy, phonon dispersion from given force constants (11 atoms): 1 s on 1 vCPU (Intel Xeon).", "Together these used 250 vCPU-hours."]}}